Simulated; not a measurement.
{"formula": "HoAl3(BO3)4", "space_group": "R32", "property": "point defect", "of": {"defect": "Al on Ho's site"}, "method": {"name": "HSE06 supercell at one k-point, with the atoms held where r²SCAN left them after a search in PBEsol, and corrected for its size", "program": "VASP 6.6.1, with our DFT code for the band gap and the permittivities, and pydefect 0.10.1 for the correction"}, "notes": ["Charges from +2 to −2 were calculated, in a supercell of 120 atoms whose images lie 11.0 Å apart. There, at one mean-value k-point, away from Γ, VASP relaxed 15 defect structures with PBEsol, and then, with r²SCAN, the best at each charge that the defect held. A relaxation stops, often at its first step in the second functional, once it is predicted to gain under 4 meV more in the first or 8 meV in the second, and that gain is counted. One that runs out of steps may have up to 50 meV left. The size correction (after Kumagai and Oba) uses a static permittivity of 9.7 to 11.0 by axis.", "An electron that might trap itself beside it wasn't sought.", "The remaining notes are on the crystal's structure and ground state.", "Ho is calculated as trivalent, with its 4f electrons held in the core, so their moment and levels are left out. Its PAW file is pslibrary's, regenerated with an added f projector that was set by agreement with VASP.", "The gap in r²SCAN is usually too narrow, but the 4f levels that are left out, above all Pr's and Tb's, can really lie inside a wide gap, and make the real one narrower still."], "caution": "Some of these results are doubtful; see the notes after them.", "values": {"stable_charges": null, "transition_levels": null}, "structure": {"cell": {"a": 9.276, "c": 7.208}, "sites": [["Ho", "3a", 0, 0, 0], ["Al", "9d", 0.5556, 0, 0], ["B", "3b", 0, 0, 0.5], ["B", "9e", 0.4433, 0, 0.5], ["O", "9e", 0.5916, 0, 0.5], ["O", "9e", 0.8512, 0, 0.5], ["O", "18f", 0.033, 0.2164, 0.1872]], "relaxed_in": "r²SCAN", "starting_structure": "a measured one from the Crystallography Open Database"}, "ground_state": {"method": "r²SCAN", "program": "our DFT code", "energy_above_hull_meV_per_atom": 0, "magnetic_order_without_4f_moments": "none"}, "notes_on_the_results": {"notes": ["VASP then ran HSE06 on four of the defect's structures and on the perfect cell, with the atoms held. Those are the states that were stable in r²SCAN or might become so, and the hybrid hasn't tested any other charge. The valence-band top is the perfect cell's highest level, moved by r²SCAN's step from its k-point to the true top, and the gap of 7.5 eV is HSE06's by our DFT code. The 4f electrons of Ho are held in the core, so any band edge, level or trapping that they would bring is left out.", "Its levels in HSE06 aren't settled, since the study in r²SCAN, with self-interaction taken out, traps a hole on it, and the hybrid binds it less than that study does, and by under 0.6 eV if at all, on a structure from that study.", "Counting from the valence-band top, the study from r²SCAN's energies, in the same gap, has (+1/0) at 1.07 eV; (0/−1) at 6.09 eV; (−1/−2) at 6.74 eV. That study's energy at a charge of +1 isn't plain r²SCAN's, whose self-interaction tends to spread a carrier. The trapped hole's energy is taken from its orbital, as calculated in the same structure without that carrier. Not all of that study's levels are settled.", "These further numbers aren't settled. By HSE06's own states, at +1, 0, −1 and −2, (+1/0) lies 0.32 eV above the valence-band top, (0/−1) lies 1.56 eV below the conduction-band bottom and (−1/−2) lies 1.19 eV below the conduction-band bottom."], "on_the_method": {"known_error": "This sort of defect wasn't checked systematically, but donors' levels deeper than 0.1 eV were 0.3 eV from measured ones on average, and anion vacancies' 0.5 eV."}}, "run_times": {"this_property": ["Our DFT code, r²SCAN single point (20 atoms, 4×4×4 k-mesh): 17 s on 4 vCPUs (Intel Xeon).", "Our DFT code, HSE06 single point with band energies (20 atoms, 28 k-points, bands at 4 k-points): 47 s on 16 vCPUs (Intel Xeon).", "Our DFT code, r²SCAN single point with band energies (20 atoms, 100 k-points, bands at 4 k-points): 16 s on 4 vCPUs (Intel Xeon).", "Our DFT code, r²SCAN DFPT Γ-point phonons, permittivity and Born charges with their ground state (20 atoms, 4×4×4 k-mesh): 4.5 min on 16 vCPUs (AMD EPYC).", "pydefect, finite-size charge corrections, 23 runs: 2 to 4 s each on 4 vCPUs, summing to 56 s.", "Its runs, timed or not, include those on the perfect crystal, and the semilocal search for the defect's structures."]}}